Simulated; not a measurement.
{"what": "The least recoil energy that knocks NH₃ off a surface, as in sputtering and in the ion step of plasma atomic layer etching", "surface": "AlN(0001), with NH₂ on three in four of the top Al atoms and NH₃ on the rest", "kick": "It's given to the group NH₃, led by its N, along the outward normal. All its atoms get the same velocity, whereas a real collision usually hits one. Of a recoil of the N alone, only 82% would be the motion of the group as a whole, so its threshold could be quite different.", "series": "Other records change the material, its ending, the modifier, its coverage, the kicked atoms or the angle.", "method": "Born–Oppenheimer molecular dynamics in plane-wave PAW DFT, with r²SCAN in VASP, a cutoff of 400 eV and no dipole correction. So these trajectories have PREC = Accurate, a tolerance of 2e-6 eV for the electrons, and steps at most two thirds as long. The cell has Γ alone, Gaussian smearing of 0.08 eV, whose free energy it follows, and the PAW files Al, H and N.", "search": "The kicked atoms are given one common velocity, and the rest start still, at 0 K. Velocity Verlet moves them on VASP's forces, with no thermostat and a time step that keeps each move under about 0.1 Å. As bonds stretch, the electrons are solved again from spin-polarised starts, and a lower state is taken. A trial near the threshold then goes back to about where that state became the lower. The energy that it still gains is added to the outward motion of the kicked atoms and their ligands. A trial ends once the leading atom has turned back, or has come clear, with whatever it carries, by 2.5 Å more than the covalent radii's sum and at least 4 Å, or by 0.8 Å less once it's over the whole slab and pulled by under 0.2 eV/Å. One that does neither in 1.6 ps or 1,050 steps, or that nears the slab's next image, counts as not leaving. One that is clear counts as leaving if it has energy to spare. That is its kinetic energy along the normal, less the binding that remains and the numerical drift of the total energy, of which a hot molecule, or one with atoms that weren't kicked, is charged only its rise's share. The binding comes from the slab and the fragment calculated apart, each neutral and as it stands. Kicks are tried until one that takes it off and one that doesn't lie within 6%. That assumes that a stronger kick never does less, which can fail where the atom runs into others or can take them with it. Where that seemed likely, a weaker kick was tried too.", "limits": "This is one site and one direction, and counts only the first flight. What leaves is taken to be neutral, and the electrons stay in their lowest state that was found. Their total spin is free to change, which a real flight may be too quick for, and would then cost more. There are no vibrations, which would spread the threshold, and no spin–orbit coupling, which would lower it for a heavy open-shell atom. It isn't the ion energy at which sputtering begins, since an ion passes on only part of its energy, and that has to be turned outwards.", "check_against_measurements": "Three thresholds in r²SCAN were checked against electron-beam damage. A threshold's largest part is the energy to free an atom, which was checked by 24 elements' cohesive energies, without zero-point or spin–orbit terms. In r²SCAN those are a mean of 0.36 eV (6%) off, and the differences between elements 0.51 eV (25%), of which 94% have the right sign. The three thresholds meet the marks that were set beforehand, and those differences miss theirs, of 20%. Neither check has a surface of this sort, so it's unchecked.", "slab": "Al₄₈H₃₆N₆₀, over 100 Å². The slab was cut from the bulk crystal, with 4 bilayers, and H on three in four of the back's N atoms, which fills its bands. The lowest 2 bilayers and those H are held. The best arrangements from annealing with the learned potential PET-MAD-S were at most 0.01 eV lower in DFT. The slab is undoped, so the field of the crystal's spontaneous polarisation isn't screened by carriers. Its lowest empty level lies at its back, which narrows its gap and can take an adsorbate's electron. Its lattice is r²SCAN+rVV10's, from our DFT code. Its free atoms were relaxed in r²SCAN in VASP, to a largest force of 0.03 eV/Å.", "threshold_in_r²SCAN": {"eV": 2.62, "between_eV": [2.55, 2.69], "found": "as the middle of those two kicks, to within 2.7%", "the_N_leaves_just_above_it_as": "NH₃", "ratio_to_the_frozen_removal_energy": 1.07}, "the_kicked_atoms": {"about": "In r²SCAN, before the kick. Bonds are judged by distance, up to 1.25 times the covalent radii's sum, but none is counted between a compound's cations, and only one for an H on a non-metal. Bader's charges scatter by about 0.1 e between like atoms.", "kicked_mass_Da": 17.0, "depth_of_the_N_under_the_highest_atom_Å": 0.61, "bonds_to_the_rest_Å": {"N–Al": [1.93]}, "bonds_within_the_group_Å": {"N–H": [1.03, 1.03, 1.05]}, "Bader_charges_e": {"the_kicked_N": -1.57, "the_whole_group": -0.06, "mean_of_the_atoms_that_hold_it": {"Al": 2.4}}, "the_slab's_gap_on_these_k_points_eV": 3.3}, "frozen_removal_energy": {"about": "The energy to take the kicked atoms far away with every atom frozen, theirs and the slab's, as single points on the r²SCAN structure. The slab and the free atoms are each neutral, and each the lowest that a few starting spins led to. The other methods start from r²SCAN's electronic states, and only rVV10 has long-range dispersion. Nothing relaxes, so it's more than a desorption energy.", "eV": {"r²SCAN": 2.46, "r²SCAN+rVV10": 2.65, "PBEsol": 2.43, "RPBE": 1.59, "HSE06": 2.27}, "the_methods": "agree that it costs energy", "spread_eV": 1.06, "spread_%_of_r²SCAN's": 43.1, "moments_in_r²SCAN_μB": {"free NH₃": 0, "the slab that is left": 0.0}}, "trials_in_r²SCAN": [{"kick_eV": 2.55, "outcome": "the N turned back", "after_fs": 354, "steps_calculated": 354, "highest_rise_of_the_group's_centre_Å": 3.53, "drift_of_the_total_energy_%_of_the_kick": 1.6}, {"kick_eV": 2.69, "outcome": "NH₃ leaves", "after_fs": 185, "steps_calculated": 185, "highest_rise_of_the_group's_centre_Å": 3.83, "kinetic_energy_along_the_normal_eV": 0.1, "binding_that_remains_eV": 0.06, "spare_eV": 0.03, "drift_of_the_total_energy_%_of_the_kick": 1.3}, {"kick_eV": 2.824, "outcome": "NH₃ leaves", "after_fs": 149, "steps_calculated": 149, "highest_rise_of_the_group's_centre_Å": 3.79, "kinetic_energy_along_the_normal_eV": 0.24, "binding_that_remains_eV": 0.05, "spare_eV": 0.17, "drift_of_the_total_energy_%_of_the_kick": 1.2}, {"kick_eV": 3.188, "outcome": "NH₃ leaves", "after_fs": 111, "steps_calculated": 111, "highest_rise_of_the_group's_centre_Å": 3.76, "kinetic_energy_along_the_normal_eV": 0.6, "binding_that_remains_eV": 0.06, "spare_eV": 0.52, "drift_of_the_total_energy_%_of_the_kick": 1.1}], "the_slowest_flight_that_left": {"about": "In r²SCAN, after the kick of 2.69 eV. The rise, the kinetic energy and the pull are along the normal, for the centre of mass of the kicked atoms with any ligands that hung on them, less any that have broken away. Their moment is that within the PAW spheres, which hold only part of it.", "columns": ["fs", "rise_Å", "kinetic_energy_eV", "the_cell's_potential_energy_eV", "pull_back_eV_per_Å", "moment_μB"], "rows": [[10.0, 0.52, 1.88, 0.78, 2.05, 0.0], [23.0, 1.03, 0.99, 1.61, 1.36, 0.0], [40.0, 1.51, 0.54, 2.03, 0.55, 0.0], [62.0, 2.0, 0.37, 1.95, 0.21, 0.0], [89.0, 2.51, 0.27, 1.91, 0.16, 0.0], [120.0, 3.01, 0.19, 2.24, 0.14, 0.0], [157.0, 3.51, 0.13, 2.25, 0.1, 0.0]], "hardest_pull_eV_per_Å": 2.06, "at_a_rise_of_Å": 0.47, "as_NH₃_comes_clear": {"angle_from_the_normal_deg": 28, "kinetic_energy_of_its_sideways_motion_eV": 0.03, "kinetic_energy_of_its_rotation_and_vibration_eV": 0.01, "kinetic_energy_of_the_slab_eV": 0.4, "largest_move_of_an_atom_of_the_slab_Å": 0.71}}, "tests_of_the_method": {"The frozen removal energy in r²SCAN on a shifted 2×2 mesh": {"eV": 2.45, "difference_eV": 0.0, "difference_%": -0.2}}, "structure": {"about": "In Å, with atoms counted from 0.", "cell": [[10.752, 0.0, 0.0], [-5.376, 9.311, 0.0], [0.0, 0.0, 25.5]], "symbols": ["N", "N", "N", "N", "N", "N", "N", "N", "N", "N", "N", "N", "Al", "Al", "Al", "Al", "Al", "Al", "Al", "Al", "Al", "Al", "Al", "Al", "N", "N", "N", "N", "N", "N", "N", "N", "N", "N", "N", "N", "Al", "Al", "Al", "Al", "Al", "Al", "Al", "Al", "Al", "Al", "Al", "Al", "N", "N", "N", "N", "N", "N", "N", "N", "N", "N", "N", "N", "Al", "Al", "Al", "Al", "Al", "Al", "Al", "Al", "Al", "Al", "Al", "Al", "N", "N", "N", "N", "N", "N", "N", "N", "N", "N", "N", "N", "Al", "Al", "Al", "Al", "Al", "Al", "Al", "Al", "Al", "Al", "Al", "Al", "H", "H", "H", "H", "H", "H", "H", "H", "H", "N", "H", "H", "H", "N", "H", "H", "N", "H", "H", "N", "H", "H", "N", "H", "H", "N", "H", "H", "H", "N", "H", "H", "N", "H", "H", "H", "N", "H", "H", "N", "H", "H", "N", "H", "H", "N", "H", "H"], "positions": [[-0.896, 4.656, 3.023], [-0.897, 7.76, 3.023], [-3.583, 9.31, 3.023], [1.793, 3.106, 3.022], [1.793, 6.206, 3.022], [4.48, 1.552, 3.023], [4.478, 4.656, 3.022], [4.48, 7.759, 3.023], [7.169, 0.002, 3.022], [7.169, 3.103, 3.022], [-3.583, 6.209, 3.023], [9.854, 1.552, 3.022], [-1.755, 6.144, 3.587], [3.621, 0.063, 3.587], [0.896, 1.552, 3.617], [0.823, 4.656, 3.587], [0.896, 7.76, 3.617], [3.62, 3.04, 3.587], [3.62, 6.271, 3.587], [3.621, 9.248, 3.587], [6.199, 1.552, 3.587], [6.272, 4.656, 3.617], [6.199, 7.759, 3.587], [-1.755, 3.167, 3.587], [-1.792, 6.208, 5.482], [3.584, 0.0, 5.482], [0.896, 1.552, 5.482], [0.896, 4.656, 5.482], [0.896, 7.759, 5.482], [3.584, 3.104, 5.482], [3.584, 6.208, 5.482], [8.96, 0.0, 5.482], [6.272, 1.552, 5.482], [6.272, 4.656, 5.482], [-4.48, 7.759, 5.482], [-1.792, 3.104, 5.482], [-0.896, 4.656, 6.07], [-0.896, 7.759, 6.07], [1.792, 0.0, 6.07], [1.792, 3.104, 6.07], [1.792, 6.208, 6.07], [4.48, 1.552, 6.07], [4.48, 4.656, 6.07], [4.48, 7.759, 6.07], [7.168, 0.0, 6.07], [7.168, 3.104, 6.07], [-3.584, 6.208, 6.07], [-0.896, 1.552, 6.07], [-0.895, 4.654, 7.961], [-0.889, 7.757, 7.949], [1.79, 0.007, 7.949], [1.787, 3.103, 7.955], [1.794, 6.212, 7.955], [4.48, 1.554, 7.961], [4.483, 4.652, 7.955], [4.478, 7.759, 7.961], [1.788, 9.31, 7.956], [7.168, 3.108, 7.956], [7.162, 6.203, 7.949], [-0.892, 1.549, 7.956], [-1.798, 6.212, 8.554], [-1.793, 9.304, 8.554], [0.895, 1.554, 8.584], [0.903, 4.661, 8.568], [0.898, 7.759, 8.584], [3.576, 3.107, 8.568], [3.585, 6.199, 8.568], [8.954, 0.003, 8.568], [6.278, 1.556, 8.568], [6.271, 4.654, 8.584], [-4.473, 7.762, 8.554], [8.96, 3.097, 8.568], [-1.805, 6.212, 10.432], [-1.79, 9.298, 10.432], [0.896, 1.554, 10.466], [0.902, 4.675, 10.457], [0.897, 7.758, 10.466], [3.564, 3.099, 10.457], [3.598, 6.193, 10.456], [3.572, 9.308, 10.456], [6.275, 1.564, 10.456], [6.271, 4.655, 10.466], [-4.47, 7.768, 10.432], [-1.783, 3.095, 10.456], [-0.9, 4.665, 10.973], [-0.897, 7.749, 11.064], [1.801, 0.004, 11.064], [1.768, 3.11, 11.086], [1.81, 6.225, 11.086], [4.473, 1.544, 10.973], [4.486, 4.632, 11.085], [4.49, 7.758, 10.972], [7.154, 0.004, 11.09], [7.179, 3.113, 11.09], [7.159, 6.214, 11.064], [9.859, 1.538, 11.09], [-0.885, 7.759, 2.0], [1.787, 0.009, 2.0], [1.786, 3.095, 2.0], [1.787, 6.216, 2.0], [4.49, 4.656, 2.0], [1.787, 9.303, 2.0], [7.163, 3.113, 2.0], [7.163, 6.199, 2.0], [-0.886, 1.552, 2.0], [-0.942, 4.752, 12.904], [-0.872, 5.763, 13.175], [-1.846, 4.36, 13.213], [-0.163, 4.192, 13.273], [-0.852, 7.636, 12.929], [-0.023, 8.149, 13.241], [-1.62, 8.108, 13.401], [1.877, 0.102, 12.929], [-3.527, 8.513, 13.403], [1.019, 0.567, 13.24], [1.576, 3.164, 12.931], [1.888, 2.39, 13.51], [1.786, 4.036, 13.404], [1.949, 6.366, 12.932], [1.121, 6.491, 13.505], [2.592, 5.745, 13.411], [4.419, 1.467, 12.904], [4.514, 2.423, 13.271], [3.509, 1.022, 13.175], [5.21, 0.882, 13.215], [4.534, 4.438, 12.931], [3.669, 4.188, 13.398], [5.044, 5.098, 13.51], [4.584, 7.749, 12.904], [3.709, 7.353, 13.27], [5.425, 7.183, 13.174], [4.696, 8.727, 13.215], [7.0, 0.057, 12.937], [1.983, 8.586, 13.474], [7.173, 0.93, 13.421], [7.298, 3.223, 12.937], [6.437, 3.31, 13.469], [7.961, 2.637, 13.429], [7.035, 6.231, 12.929], [7.063, 5.257, 13.243], [-2.925, 6.661, 13.403], [9.891, 1.379, 12.937], [-0.358, 2.082, 13.471], [9.049, 1.096, 13.425]], "held_atoms": [0, 1, 2, 3, 4, 5, 6, 7, 8, 9, 10, 11, 12, 13, 14, 15, 16, 17, 18, 19, 20, 21, 22, 23, 24, 25, 26, 27, 28, 29, 30, 31, 32, 33, 34, 35, 36, 37, 38, 39, 40, 41, 42, 43, 44, 45, 46, 47, 96, 97, 98, 99, 100, 101, 102, 103, 104], "kicked_atoms": [105, 106, 107, 108], "direction_of_the_kick": [0, 0, 1], "moves_of_over_0.2_Å_by_the_end_of_the_trial_at_2.69_eV": {"Al 84": [0.0, -0.01, -0.37], "N 105": [-0.01, 0.59, 3.87], "H 106": [-0.1, 0.16, 2.76], "H 107": [-0.04, 0.84, 3.91], "H 108": [-0.21, 1.59, 4.21], "H 111": [-0.13, -0.15, -0.05], "H 117": [-0.67, -0.15, -0.04], "H 119": [-0.19, -0.11, -0.17], "H 120": [-0.27, -0.24, -0.12], "H 137": [0.21, 0.68, -0.09], "H 140": [0.28, -0.25, -0.15], "H 142": [0.12, 0.08, -0.14], "H 143": [-0.08, 0.51, -0.07]}}, "run_times": ["r²SCAN relaxation in VASP (144 atoms): 316 s on 32 vCPUs (AMD EPYC).", "single point in VASP (r²SCAN), 7 runs (140 to 144 atoms): 96 to 517 s each on 32 vCPUs (AMD EPYC, Intel Xeon).", "single points of a free atom or molecule in VASP, in several spin states (r²SCAN), 4 runs (4 atoms): 40 to 88 s each on 16 vCPUs (AMD EPYC, Intel Xeon).", "a leg of a r²SCAN trajectory in VASP, 16 runs (144 atoms): 2,216 to 4,798 s each on 32 vCPUs (AMD EPYC).", "single points in VASP (r²SCAN, r²SCAN+rVV10, PBEsol, RPBE), 2 runs (140 to 144 atoms): 96 to 99 s each on 32 vCPUs (AMD EPYC, Intel Xeon).", "single points of a free atom or molecule in VASP, in several spin states (r²SCAN, r²SCAN+rVV10, PBEsol, RPBE) (4 atoms): 99 s on 16 vCPUs (Intel Xeon).", "r²SCAN single point in VASP, with Bader's charges by critic2 (144 atoms): 103 s on 32 vCPUs (Intel Xeon).", "single points in VASP (r²SCAN, HSE06), 2 runs (140 to 144 atoms): 291 to 376 s each on 32 vCPUs (AMD EPYC).", "single points of a free atom or molecule in VASP, in several spin states (r²SCAN, HSE06) (4 atoms): 49 s on 16 vCPUs (AMD EPYC)."]}